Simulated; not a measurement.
{"formula": "MgZrIrPt", "space_group": "I-4m2", "property": "Bader charges", "method": {"name": "r²SCAN, with Bader's analysis of the density", "program": "our DFT code", "known_error": "In our tests on over 100 crystals, our DFT code's and VASP's mean charges of an element differed by 0.01 e in the median, and by about 0.3 e at most, in perchlorates, where our DFT code's match a calculation with all the electrons."}, "notes": ["A Bader charge is not an oxidation state: in a salt it's usually smaller, and in an alloy it also counts how the atoms share the space.", "Our own script averages the atoms' charges, and gives any maximum of the density on a bond between two like atoms of a non-metal or metalloid to those atoms.", "Electrons between the atoms, as in an electride, count as an atom's unless the density has a maximum there.", "The values leave out spin–orbit coupling."], "values": {"mean_charges_e": {"Mg": 1.61, "Zr": 1.79, "Ir": -1.72, "Pt": -1.67}, "mean_basin_volumes_Å3": {"Mg": 5.2, "Zr": 12.4, "Ir": 24.8, "Pt": 24.2}}, "structure": {"cell": {"a": 4.306, "c": 7.179}, "sites": [["Mg", "2a", 0, 0, 0], ["Zr", "2b", 0, 0, 0.5], ["Ir", "2c", 0, 0.5, 0.25], ["Pt", "2d", 0, 0.5, 0.75]], "relaxed_in": "r²SCAN", "starting_structure": "a calculated one from the Alexandria database"}, "ground_state": {"method": "r²SCAN", "program": "our DFT code", "energy_above_hull_meV_per_atom": 30, "magnetic_order": "none"}, "run_times": {"this_property": ["Our DFT code, r²SCAN single point with Bader charges (4 atoms, 3,456 k-points): 16 s on 4 vCPUs (AMD EPYC)."]}}